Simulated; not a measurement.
{"formula": "Mg2RhPd", "space_group": "P4/mmm", "property": "plasma frequency and Fermi velocity", "method": {"name": "r²SCAN", "program": "The DFT code and BoltzTraP2 26.3.1", "known_error": "In our tests on 28 metals, its plasma frequencies missed the measured ones by 13% in the median and were mostly too high, most of all in the magnets Fe and FeSn, at 1.7 and 2.6 times the measured."}, "notes": ["BoltzTraP2 interpolated the bands from 315 irreducible k-points. The sums over the Fermi surface are at 300 K, without spin–orbit coupling. The plasma frequency is Drude's, unscreened. All electrons are taken to have one mean free path λ, which isn't calculated. Correlations that make electrons heavier are left out."], "structure": {"cell": {"a": 4.381, "c": 3.149}, "sites": [["Mg", "2e", 0, 0.5, 0.5], ["Rh", "1a", 0, 0, 0], ["Pd", "1c", 0.5, 0.5, 0]], "relaxed_in": "r²SCAN", "starting_structure": "a calculated one from the Open Quantum Materials Database"}, "values": {"plasma_frequency_eV": 5.56, "rms_fermi_velocity_1e5_m_per_s": 8.37, "resistivity_times_mean_free_path_1e-16_ohm_m2": 14.4, "lowest_plasma_frequency_eV": 5.5, "highest_plasma_frequency_eV": 5.58, "resistivity_times_mean_free_path_along_best_axis_1e-16_ohm_m2": 14.3, "resistivity_times_mean_free_path_along_worst_axis_1e-16_ohm_m2": 14.7}, "ground_state": {"method": "r²SCAN", "program": "dft", "energy_above_hull_meV_per_atom": 0, "magnetic_order": "none"}, "notes_on_the_results": {"notes": ["The plasma frequency is 5.58 eV in the ab plane and 5.50 along c, with a root mean square of 5.56. On their own k-mesh, these sums have 0.25 states per eV and atom at the Fermi level.", "The resistivity times λ is 14.3 × 10⁻¹⁶ Ω m² in the ab plane and 14.7 along c, with a harmonic mean of 14.4."]}, "run_times": {"this_property": ["r²SCAN single point with band energies, 3 runs (4 atoms, 700 k-points): from 7 s (bands at 125 k-points) to 10 s (bands at 320 k-points) on 4 vCPUs (AMD EPYC), summing to 26 s.", "BoltzTraP2, band interpolation and Boltzmann transport, 2 runs (4 atoms, 4 bands): 10 s (125 irreducible k-points) and 12 s (315 irreducible k-points) on 4 vCPUs (AMD EPYC).", "Together these used 3.2 vCPU-minutes."]}}